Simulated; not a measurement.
{"material": "amorphous SiO₂/largely crystalline HfO₂ with an oxide layer of 75% Ga and 25% Ge", "family": "dipole layers between amorphous silica and largely crystalline hafnia", "design": {"dopant": "Ge", "codopant": "Ga", "share": 75}, "added_cations_1e14_per_cm2": {"Ga": 5.44, "Ge": 1.81}, "method": "Learned potentials made this structure. NEP89 quenched the two films, and PET-MAD relaxed them, and then, with every mass set to 25 u, melted the middle of the stack at 5000 K, held it at 3200 K for 4.5 ps, cooled it to 1400 K in 9 ps and then to 100 K, and relaxed it. r²SCAN at 500 eV (PAW, Γ point, dipole correction) then relaxed it for up to 12 steps, towards 0.12 eV/Å. Atoms tagged 0 stayed where the potentials put them, and those tagged 2 moved as one body. The undoped stacks' and crystalline oxides' values were calculated beforehand in the DFT code, with the same PAW files. A threshold shift is the vacuum step of a blank, which is the same stack with a layer of HfO₂, less this stack's.", "check_against_measurements": "This method missed its check: for six elements, differences between mean shifts were 0.32 V off, where 0.25 was allowed and predicting no change gives 0.44. That supports a large change's direction, and not its size. The other quantities are unchecked. No measured shift was compared for Ga. No measured shift was compared for Ge.", "limits": "There is no silicon channel, gate metal or fixed charge, and the layer was put at the interface by hand. The potentials have no explicit long-range electrostatics. PET-MAD's energies favour large dipoles more than r²SCAN's do, so it probably exaggerates differences between layers. The slab's free faces can set its gap. The melt's height is fixed by an assumed volume for each oxide, which the added thickness mostly repeats.", "note": "This is one small glass. Its step scatters from glass to glass by 0.6 to 1.2 V, depending on the layer, so only the mean of many is a prediction. A state's shares are as the DFT code divides it among the atoms, and another division would give other shares.", "zero_of_the_shifts": "The blank only adds HfO₂ to HfO₂, which should shift nothing, yet its vacuum step lies 0.26 ± 0.05 V from that of the stack with no layer, for an unknown cause. So the zero of these shifts is unsure by about that much, and those from the blank were mostly more negative than the measured ones.", "threshold_shift_of_all_cells_V": {"mean": 0.175, "standard_error": 0.072, "cells": 128, "mean_from_the_stack_with_no_layer": 0.44}, "r2SCAN": {"vacuum_step_hafnia_less_silica_eV": -2.309, "slab_gap_eV": 2.902, "highest_filled_state_shares": {"O": 0.94, "Si": 0.06, "Hf": 0.0, "Ga": 0.0, "Ge": 0.0}, "lowest_empty_state_shares": {"O": 0.56, "Si": 0.03, "Hf": 0.14, "Ga": 0.21, "Ge": 0.05}, "threshold_shift_V": 0.487, "largest_force_left_eV_per_angstrom": 0.116, "dopants": {"Ga": {"effective_coordination_number": 4.12, "oxygen_bond_angstrom": 1.867, "share_of_its_oxygens_on_Si": 0.38, "share_of_its_oxygens_on_Hf": 0.57}, "Ge": {"effective_coordination_number": 3.92, "oxygen_bond_angstrom": 1.753, "share_of_its_oxygens_on_Si": 0.12, "share_of_its_oxygens_on_Hf": 0.62}}, "Si_O_Si_bridges": 41, "oxygens_on_one_Si": 14, "O_O_bonds": 0}, "structure_from_the_learned_potentials": {"cell_angstrom": [10.5, 10.5, 29.0], "elements": "O O Si O O O O O O Si Si Si Si O O Si O Si O O O Si Si O O Si O O Si O O O O Si O Si Si O O Si O O O O O O O O Si O O O Si O O O O Si Si Si Si O Si Si O O O O O Si O O Hf O O Hf O Hf Hf O O O Hf Hf O O Hf O Hf O Hf O O O Hf O Hf O O O O O Hf O O O O O O O O O O O O O O O O Hf O O Hf Hf O O O Hf O O Hf Hf O O O Hf O O Hf Hf O Hf Hf Hf O O Ga O Ga O Ga O O O Ga O O Ga Ga O Ge O Ge O O", "tags": "110010010100100011101110111010101001111001101001011001010110000100111010212121212121211122222212111112212222111211112111111211222211222212212122111111111111111111111", "positions_angstrom": [[4.798, 3.106, 15.171], [4.868, 8.406, 10.181], [0.344, 5.976, 6.39], [9.718, 9.804, 5.578], [4.06, 2.662, 10.665], [4.152, 6.838, 8.077], [7.251, 0.693, 5.463], [10.0, 3.854, 10.402], [0.529, 8.757, 7.697], [9.239, 7.998, 11.116], [0.458, 9.596, 9.069], [3.5, 6.407, 6.65], [6.252, 5.27, 11.888], [6.832, 5.11, 6.94], [0.654, 3.058, 8.121], [5.507, 4.121, 6.808], [7.004, 0.028, 9.902], [0.657, 8.046, 13.581], [7.971, 5.452, 9.354], [6.113, 8.684, 8.082], [1.482, 2.139, 10.495], [5.345, 3.376, 9.909], [8.997, 5.069, 10.602], [4.323, 5.068, 6.193], [0.667, 0.412, 12.469], [1.77, 9.933, 11.785], [5.672, 4.263, 13.018], [5.189, 3.599, 8.316], [0.178, 2.214, 9.47], [5.562, 2.706, 5.936], [7.862, 5.027, 11.829], [8.28, 10.356, 7.666], [5.876, 9.541, 12.457], [6.818, 10.139, 8.349], [4.544, 0.043, 5.546], [2.748, 2.153, 11.444], [5.973, 3.123, 14.112], [7.612, 8.168, 11.114], [9.706, 9.018, 9.952], [5.759, 1.071, 6.1], [3.595, 9.379, 7.697], [5.763, 6.815, 12.16], [6.672, 2.537, 10.322], [9.48, 6.137, 7.319], [0.185, 3.708, 14.562], [8.721, 3.647, 7.67], [3.735, 7.748, 5.688], [1.66, 9.432, 10.259], [0.486, 8.895, 6.063], [9.141, 1.659, 9.719], [9.765, 6.5, 10.841], [1.92, 6.02, 6.867], [4.563, 8.34, 8.501], [8.217, 1.021, 12.017], [1.916, 9.595, 5.618], [5.474, 4.856, 10.535], [0.292, 7.362, 5.493], [6.008, 8.23, 11.381], [7.788, 1.354, 10.492], [8.717, 0.44, 6.194], [3.476, 9.358, 6.068], [0.119, 4.393, 5.911], [10.071, 3.192, 6.905], [8.42, 0.595, 16.013], [9.642, 1.796, 6.193], [0.574, 0.648, 8.693], [1.984, 8.679, 12.797], [3.198, 0.446, 11.9], [5.894, 1.547, 13.458], [8.234, 5.179, 7.807], [9.867, 8.35, 12.605], [5.866, 0.78, 7.696], [6.549, 5.894, 22.011], [6.718, 8.345, 19.592], [4.8, 7.007, 21.72], [5.91, 1.402, 18.008], [6.548, 4.52, 23.483], [8.19, 4.176, 19.372], [1.301, 3.23, 23.111], [0.531, 8.708, 15.044], [3.051, 4.521, 23.482], [6.358, 3.078, 19.092], [8.3, 8.48, 23.107], [8.998, 3.743, 15.879], [1.302, 9.735, 21.524], [8.111, 5.382, 17.694], [6.707, 6.93, 18.05], [2.898, 8.246, 19.646], [3.049, 5.894, 22.008], [3.049, 9.77, 23.483], [10.05, 0.647, 22.007], [10.05, 4.523, 23.484], [3.05, 2.08, 23.537], [6.55, 7.33, 23.536], [1.242, 9.334, 19.406], [1.301, 4.484, 21.527], [10.027, 6.669, 18.068], [9.856, 5.578, 19.782], [6.107, 7.787, 16.255], [9.498, 1.694, 15.392], [7.403, 3.541, 14.791], [8.298, 4.485, 21.528], [8.3, 3.23, 23.11], [10.092, 0.328, 19.813], [10.05, 2.082, 23.535], [3.049, 7.329, 23.533], [4.8, 1.758, 21.72], [10.05, 7.333, 23.535], [4.544, 10.038, 14.9], [8.05, 10.091, 14.799], [8.796, 2.94, 17.691], [8.298, 9.734, 21.523], [10.026, 8.255, 19.695], [3.184, 8.268, 16.408], [1.12, 7.896, 17.802], [3.163, 0.304, 19.846], [8.299, 7.009, 21.719], [4.78, 7.442, 18.442], [6.502, 5.555, 19.791], [0.832, 1.722, 13.959], [1.691, 10.428, 17.749], [9.89, 3.048, 19.89], [4.775, 9.163, 19.523], [6.549, 0.644, 22.01], [1.109, 2.472, 18.074], [6.554, 0.379, 19.66], [10.049, 9.773, 23.476], [1.301, 8.48, 23.107], [4.799, 9.732, 21.526], [1.301, 1.761, 21.72], [8.436, 9.427, 19.307], [1.176, 4.03, 19.516], [4.801, 4.482, 21.525], [6.551, 2.08, 23.536], [6.55, 9.771, 23.482], [4.8, 8.478, 23.109], [2.344, 2.644, 12.926], [8.3, 1.761, 21.719], [3.049, 0.644, 22.011], [2.876, 6.776, 18.131], [1.299, 7.01, 21.718], [4.629, 4.219, 19.467], [10.049, 5.895, 22.011], [4.801, 3.229, 23.109], [10.078, 5.598, 16.107], [1.292, 5.399, 18.099], [1.779, 9.572, 16.072], [2.508, 5.014, 15.675], [9.972, 1.679, 18.502], [0.914, 6.433, 13.714], [2.646, 1.489, 18.481], [1.892, 0.7, 15.136], [4.094, 2.298, 17.578], [4.341, 5.084, 17.641], [7.303, 0.163, 13.259], [8.436, 7.975, 17.798], [7.004, 1.3, 16.433], [4.544, 0.176, 13.238], [3.78, 3.884, 16.361], [2.987, 3.066, 19.736], [0.946, 5.266, 14.989], [4.959, 10.045, 17.654], [4.816, 8.923, 16.188], [9.006, 0.143, 17.513], [3.119, 5.64, 19.908]]}, "structure_after_r2SCAN": {"cell_angstrom": [10.5, 10.5, 29.0], "elements": "O O Si O O O O O O Si Si Si Si O O Si O Si O O O Si Si O O Si O O Si O O O O Si O Si Si O O Si O O O O O O O O Si O O O Si O O O O Si Si Si Si O Si Si O O O O O Si O O Hf O O Hf O Hf Hf O O O Hf Hf O O Hf O Hf O Hf O O O Hf O Hf O O O O O Hf O O O O O O O O O O O O O O O O Hf O O Hf Hf O O O Hf O O Hf Hf O O O Hf O O Hf Hf O Hf Hf Hf O O Ga O Ga O Ga O O O Ga O O Ga Ga O Ge O Ge O O", "tags": "110010010100100011101110111010101001111001101001011001010110000100111010212121212121211122222212111112212222111211112111111211222211222212212122111111111111111111111", "positions_angstrom": [[4.563, 2.953, 14.964], [4.783, 8.398, 10.161], [0.344, 5.976, 6.39], [9.718, 9.804, 5.578], [4.05, 2.661, 10.681], [4.152, 6.838, 8.077], [7.251, 0.693, 5.463], [9.928, 3.85, 10.452], [0.529, 8.757, 7.697], [9.13, 7.988, 10.983], [0.458, 9.596, 9.069], [3.5, 6.407, 6.65], [6.167, 5.28, 11.85], [6.832, 5.11, 6.94], [0.654, 3.058, 8.121], [5.507, 4.121, 6.808], [6.993, 0.068, 9.898], [0.44, 8.007, 13.417], [7.921, 5.433, 9.344], [6.113, 8.684, 8.082], [1.461, 2.185, 10.444], [5.316, 3.399, 9.899], [8.928, 5.063, 10.604], [4.323, 5.068, 6.193], [0.54, 0.387, 12.247], [1.694, 9.902, 11.697], [5.484, 4.258, 12.91], [5.189, 3.599, 8.316], [0.172, 2.182, 9.427], [5.562, 2.706, 5.936], [7.778, 5.045, 11.83], [8.28, 10.356, 7.666], [5.822, 9.514, 12.334], [6.818, 10.139, 8.349], [4.544, 0.043, 5.546], [2.705, 2.154, 11.402], [5.753, 3.048, 13.923], [7.506, 8.115, 10.922], [9.658, 9.044, 9.89], [5.759, 1.071, 6.1], [3.595, 9.379, 7.697], [5.702, 6.82, 12.158], [6.66, 2.592, 10.312], [9.48, 6.137, 7.319], [-0.075, 3.638, 14.338], [8.721, 3.647, 7.67], [3.735, 7.748, 5.688], [1.66, 9.348, 10.193], [0.486, 8.895, 6.063], [9.12, 1.678, 9.646], [9.7, 6.502, 10.772], [1.92, 6.02, 6.867], [4.563, 8.34, 8.501], [8.203, 1.123, 11.982], [1.916, 9.595, 5.618], [5.423, 4.9, 10.474], [0.292, 7.362, 5.493], [5.94, 8.185, 11.309], [7.777, 1.414, 10.44], [8.717, 0.44, 6.194], [3.476, 9.358, 6.068], [0.119, 4.393, 5.911], [10.071, 3.192, 6.905], [8.147, 0.498, 15.767], [9.642, 1.796, 6.193], [0.574, 0.648, 8.693], [1.809, 8.661, 12.733], [3.102, 0.419, 11.795], [5.761, 1.494, 13.258], [8.234, 5.179, 7.807], [9.658, 8.38, 12.484], [5.866, 0.78, 7.696], [6.139, 5.732, 21.688], [6.336, 8.178, 19.27], [4.39, 6.845, 21.397], [5.529, 1.254, 17.672], [6.137, 4.359, 23.16], [7.805, 4.014, 19.063], [0.891, 3.068, 22.788], [0.228, 8.618, 14.883], [2.641, 4.359, 23.159], [5.976, 2.912, 18.785], [7.89, 8.318, 22.784], [8.731, 3.676, 15.674], [0.892, 9.574, 21.202], [7.752, 5.21, 17.354], [6.324, 6.758, 17.722], [2.527, 8.093, 19.337], [2.638, 5.732, 21.686], [2.639, 9.609, 23.16], [9.64, 0.485, 21.684], [9.64, 4.362, 23.161], [2.64, 1.918, 23.215], [6.14, 7.168, 23.213], [0.871, 9.176, 19.102], [0.891, 4.323, 21.204], [9.656, 6.553, 17.769], [9.459, 5.424, 19.463], [5.739, 7.602, 15.931], [9.217, 1.615, 15.176], [7.162, 3.451, 14.617], [7.888, 4.323, 21.206], [7.89, 3.068, 22.788], [9.708, 0.174, 19.534], [9.64, 1.92, 23.212], [2.639, 7.168, 23.211], [4.39, 1.597, 21.398], [9.64, 7.171, 23.212], [4.17, 9.899, 14.636], [7.846, 9.947, 14.588], [8.432, 2.789, 17.434], [7.888, 9.573, 21.2], [9.631, 8.106, 19.384], [2.831, 8.139, 16.135], [0.756, 7.741, 17.531], [2.767, 0.159, 19.541], [7.889, 6.848, 21.397], [4.41, 7.293, 18.128], [6.116, 5.391, 19.471], [0.598, 1.688, 13.739], [1.327, 10.298, 17.478], [9.508, 2.897, 19.626], [4.404, 9.006, 19.207], [6.139, 0.482, 21.688], [0.717, 2.335, 17.768], [6.133, 0.222, 19.34], [9.639, 9.611, 23.154], [0.891, 8.318, 22.784], [4.389, 9.57, 21.203], [0.891, 1.6, 21.397], [8.046, 9.262, 18.995], [0.787, 3.887, 19.204], [4.391, 4.321, 21.202], [6.14, 1.918, 23.214], [6.14, 9.609, 23.159], [4.39, 8.316, 22.787], [2.233, 2.594, 12.88], [7.889, 1.599, 21.397], [2.639, 0.482, 21.688], [2.511, 6.624, 17.812], [0.889, 6.848, 21.396], [4.247, 4.05, 19.148], [9.639, 5.734, 21.688], [4.391, 3.067, 22.786], [9.763, 5.561, 15.8], [0.908, 5.246, 17.791], [1.499, 9.515, 15.804], [2.214, 4.955, 15.432], [9.604, 1.531, 18.24], [0.701, 6.392, 13.471], [2.263, 1.362, 18.179], [1.601, 0.659, 14.942], [3.714, 2.169, 17.284], [4.016, 4.941, 17.343], [7.227, 0.117, 13.047], [8.045, 7.826, 17.482], [6.687, 1.14, 16.15], [4.466, 0.134, 13.056], [3.45, 3.755, 16.05], [2.59, 2.906, 19.439], [0.657, 5.21, 14.722], [4.607, 9.887, 17.338], [4.469, 8.757, 15.887], [8.678, 0.008, 17.262], [2.728, 5.474, 19.584]]}, "run_times": ["melt and quench of 2 cells with the learned potential PET-MAD, 64 runs (165 atoms): 2,608 to 5,691 s each on 4 vCPUs (AMD EPYC, Intel Xeon).", "r²SCAN relaxation, 128 runs (165 atoms): 103 to 816 s each on 16 vCPUs (AMD EPYC, Intel Xeon).", "HSE06 single point, 4 runs (165 atoms): 396 to 759 s each on 16 vCPUs (AMD EPYC)."]}